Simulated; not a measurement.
{"formula": "CeYO2I2", "space_group": "P4mm", "property": "effective masses", "method": {"name": "r²SCAN+rVV10 without spin–orbit coupling or phonons, as the bare bands' conductivity masses, averaged over each edge's carriers at 300 K", "program": "The DFT code and BoltzTraP2 26.3.1", "known_error": "We have no test on magnets or on bands as narrow as its holes', whose masses depend strongly on the functional, and whose real carriers often hop as small polarons."}, "notes": ["A carrier's mass is the harmonic mean over directions.", "The distance to the next band is the least at one k-point, among the states within 0.1 eV of the edge.", "The masses are averaged over magnetic domains.", "Spin–orbit coupling on its heavy atoms can change the masses markedly.", "The moments are held in their order, which a real crystal may have lost at 300 K. Another order, even of nearly the same energy, can halve or double a heavy mass.", "Values are capped at 50 mₑ. A heavier mass is only rough, and the interpolation's noise can make it far too light.", "The remaining notes are on the crystal's structure and ground state.", "r²SCAN leaves the 4f electron of trivalent Ce at the Fermi level, which can make an insulator a metal. A partly filled 4f shell has several states in r²SCAN, and a calculation can end in one that is up to 0.1 eV per atom above the lowest.", "Beside the open 4f shell of trivalent Ce, Eu or Yb, the gap in r²SCAN+rVV10 usually opens at the 4f levels, and was 4 to 8 times too narrow in our tests on five oxides.", "r²SCAN+rVV10 can choose the wrong magnetic order, or give one to a crystal that really has none."], "caution": "Some of these results are doubtful; see the notes after them.", "structure": {"cell": {"a": 4.011, "c": 9.192}, "sites": [["Ce", "1a", 0, 0, 0], ["Y", "1b", 0.5, 0.5, 0.2459], ["O", "2c", 0.5, 0, 0.132], ["I", "1a", 0, 0, 0.4502], ["I", "1b", 0.5, 0.5, 0.7944]], "relaxed_in": "r²SCAN+rVV10", "starting_structure": "a calculated one from the Open Quantum Materials Database"}, "values": {"electron_mass_mₑ": 2.6, "electron_masses_by_direction_mₑ": {"in the ab plane": 1.8, "along c": "over 50"}, "electron_density_of_states_mass_mₑ": 3.4, "effective_density_of_conduction_states_at_300_K_per_cm3": 1.6e+20, "distance_to_the_next_conduction_band_of_its_spin_eV": 0.14, "hole_mass_mₑ": "over 50", "hole_masses_by_direction_mₑ": {"in the ab plane": 40, "along c": "over 50"}, "hole_density_of_states_mass_mₑ": 20, "effective_density_of_valence_states_at_300_K_per_cm3": 2.3e+21, "distance_to_the_next_valence_band_of_its_spin_eV": 2.32}, "ground_state": {"method": "r²SCAN+rVV10", "program": "dft", "energy_above_hull_meV_per_atom": 14, "magnetic_order": "antiferromagnetic", "kind_of_order_is_decided_in_this_method": false}, "notes_on_the_results": {"notes": ["Electrons: 1.76 mₑ in the ab plane and 700 along c, with a harmonic mean of 2.63. Their density-of-states mass, with all bands and valleys, is 3.43 mₑ. At the edge's own wavevector, the next band of its spin lies 0.27 eV higher. Among the states within 0.1 eV of the edge, that vertical distance falls to about 0.14 eV.", "Holes: 40.2 mₑ in the ab plane and 3300 along c, with a harmonic mean of 60. Their density-of-states mass, with all bands and valleys, is 20.1 mₑ. At the edge's own wavevector, the next band of its spin lies 2.57 eV lower. Among the states within 0.1 eV of the edge, that vertical distance falls to about 2.32 eV.", "The gap of these bands, 0.77 eV, is well under HSE06's, 3.53, so their edges may be other states than the real ones, or have other shapes.", "The conduction band may be cerium's 4f, which r²SCAN misplaces.", "The magnetic cell is twice as large as the crystal's primitive cell. That folds the bands, so the next band can be the same one, brought from another wavevector.", "The remaining notes are on the crystal's structure and ground state.", "The magnetic order is undecided, since the lowest states are too close to rank with confidence."]}, "run_times": {"this_property": ["r²SCAN+rVV10 single point with band energies, 6 runs (12 atoms, 128 k-points, spin-polarised): from 30 s (bands at 85 k-points) to 3.6 min (bands at 320 k-points) on 16 vCPUs, summing to 9.5 min.", "BoltzTraP2, band interpolation and Boltzmann transport (12 atoms, 8 bands, 197 irreducible k-points): 3 s on 4 vCPUs (AMD EPYC).", "Together these used 2.5 vCPU-hours."]}}